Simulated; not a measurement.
{"formula": "BiInSeS2", "space_group": "P2_1/m", "property": "band gap", "method": {"name": "HSE06, without phonons or spin–orbit coupling, but for the values that name the coupling", "program": "dft", "known_error": "In our tests on 150 semiconductors to which it gave 1 to 4 eV, HSE06 missed the measured gap by 0.3 eV on average, and was up to about 1 eV too narrow in ionic ones."}, "notes": ["HSE06's band edges were sought on its k-mesh, at points where the ground state's bands lie at or near their edges, and where its own levels pointed to a narrower gap. So a place that symmetry doesn't fix is usually taken from those bands, and is only rough.", "The change that spin–orbit coupling makes to the gap is from HSE06 made self-consistent with it.", "In our tests on 16 gaps under 4 eV, HSE06 with the coupling was 0.2 eV narrower than measured on average, and it can be 1 eV narrower in an ionic crystal.", "Coordinates of k are in the reciprocal axes of the conventional cell."], "structure": {"cell": {"a": 6.403, "b": 5.333, "c": 7.867, "beta": 83.37}, "sites": [["Bi", "2e", 0.2504, 0.25, 0.0869], ["In", "2e", 0.1221, 0.25, 0.6382], ["Se", "2e", 0.4806, 0.25, 0.7508], ["S", "2e", 0.8935, 0.25, 0.933], ["S", "2e", 0.9365, 0.25, 0.3801]], "relaxed_in": "r²SCAN+rVV10", "starting_structure": "a calculated one from the Alexandria database"}, "values": {"band_gap_eV": 1.95, "gap_type": "indirect", "valence_top_at": "near k = (0, 0.4, 0)", "conduction_bottom_at": "near k = (0.25, 0, −0.07)", "least_direct_gap_eV": 2.22, "least_direct_gap_at": "near k = (0.28, 0, −0.11)", "band_gap_with_spin_orbit_eV": 1.82, "least_direct_gap_with_spin_orbit_eV": 2.03}, "ground_state": {"method": "r²SCAN+rVV10", "program": "dft", "energy_above_hull_meV_per_atom": 110, "band_gap_eV": 1.54, "band_gap_with_spin_orbit_eV": 1.42, "magnetic_order": "none"}, "run_times": {"this_property": ["HSE06 single point with band energies, 2 runs (10 atoms): 13 s (18 k-points, bands at 4 k-points) and 22 s (48 k-points, bands at 12 k-points) on 16 vCPUs (AMD EPYC).", "HSE06+SOC single point with band energies (10 atoms, 18 k-points, bands at 4 k-points): 71 s on 16 vCPUs (AMD EPYC).", "Together these used 28 vCPU-minutes."]}}